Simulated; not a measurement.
{"material": "amorphous B₀.₅Mg₀.₅O₀.₉₁N₀.₂₃ on 4H-SiC", "family": "amorphous insulators on GaN and silicon carbide", "design": {"channel": "4H-SiC", "host": "B", "guest": "Mg", "share": 0.5, "nitrogen": 0.2}, "what": "band alignment of amorphous B₀.₅Mg₀.₅O₀.₉₁N₀.₂₃ on 4H-SiC(0001)", "method": "The line-up is the mean of 10 stacks in r²SCAN, and the insulator's edges are the median of 6 vibrating cells in dielectric-dependent PBE0. All were quenched with the learned potential PET-MAD. The channel's edges are HSE06's, with spin–orbit coupling. The code is our DFT code, but for the channel's lattice and spin–orbit shift and the permittivity, which are VASP's. The interfaces are abrupt, with no interlayer. A stack has a gap if r²SCAN gives it over 0.3 eV at its one k-point. The others are averaged in, and the barriers are unsound if they are the majority. The optical permittivity is from r²SCAN in VASP.", "check_against_measurements": {"summary": "Barriers for holes were compared with 18 photoemission values from three groups, mostly of simple oxides on GaN. A change of insulator within one group's values was 0.63 eV off, against 1.03 eV for predicting no change, but among the metal oxides alone it was hardly better than predicting no change. Barriers for electrons failed the same check (1.6 eV off, no better than no change), and oxynitrides, the interface's own dipole and the other properties are unchecked.", "properties": {"barrier for holes": {"bar": "missed, with an error in a change of 0.63 eV, where 0.5 was allowed and predicting no change gives 1.03", "least_change_taken_as_resolved": "0.65 eV"}}, "failed": {"barrier for electrons": "an error in a change of 1.63 eV, against a bar of 0.50 and 1.60 for predicting no change"}}, "known_limit": "Against 12 measured cases on GaN and SiC, ten of this method's conduction edges were within about 0.8 eV, as often high as low. MgO's was about 3 eV too low, and that of an oxide of Al and Ti 1.5 eV too high. So a change in the barrier for electrons between insulators was no better than predicting none.", "caveats": ["By our own rule, a cell is partly crystallised if its cations' strongest Bragg peak is over half a perfect crystal's. Glassy ones have 0.15 to 0.4 of it, and some lie between.", "The hybrid's gaps of these glasses can miss those of real films by about 2 eV either way. Silica's is 9.9 eV against a measured 8.9 (Afanas'ev and Stesmans, 2000), and MgO's barriers on GaN are 2.3 eV for holes and 0.1 for electrons, against a measured 1.2 and 2.8 (Supardan and colleagues, 2019)."], "why_null": "On GaN, this method put the conduction edge about 3 eV too low for MgO, and 1.5 eV too high for an oxide of Al and Ti, so it gives no barrier for electrons for insulators like those.", "percent_of_stacks_with_a_gap": 100.0, "channel_gap_ev": 3.137, "values": {"electron_barrier_ev": null, "hole_barrier_ev": 2.669, "insulator_gap_ev": 6.876, "density_g_cm3": 2.307, "optical_permittivity": 2.54}, "standard_errors_of_sampling": {"electron_barrier_ev": null, "hole_barrier_ev": 0.181, "insulator_gap_ev": 0.078, "density_g_cm3": 0.017, "optical_permittivity": 0.016}, "partly_crystallised_but_counted_with_the_rest": {"stacks": "0 of 10", "cells_of_the_glass": "0 of 6"}, "definitions": "The barrier for holes is the channel's valence edge less the insulator's, and that for electrons is the insulator's conduction edge less the channel's. By our own rule, the glass's valence edge passes over one filled level for every 20 anions, which in oxides usually puts it 0.2 to 0.7 eV under the highest, and with nitrogen can put it further. Its conduction edge passes over up to as many empty levels that are spread over fewer than ten atoms.", "run_times": ["r²SCAN and HSE06 on the channel's crystal in our DFT code (8 atoms): 8 s on 16 vCPUs (Intel Xeon).", "melt, quench and vibrations of the glass with PET-MAD, 6 runs (137 atoms): 1,331 to 2,767 s each on 4 vCPUs (AMD EPYC, Intel Xeon).", "r²SCAN relaxation of the glass in our DFT code, 6 runs (137 atoms): 206 to 700 s each on 16 vCPUs (AMD EPYC, Intel Xeon).", "levels of the glass in our DFT code, once with HSE06 and twice with dielectric-dependent PBE0, 6 runs (137 atoms): 286 to 802 s each on 16 vCPUs (AMD EPYC, Intel Xeon).", "melt and quench of the insulator on the channel with PET-MAD, 10 runs (307 atoms): 1,260 to 2,042 s each on 16 vCPUs (AMD EPYC).", "r²SCAN relaxation of the stack in our DFT code, 10 runs (403 atoms): 172 to 356 s each on 16 vCPUs (AMD EPYC, Intel Xeon)."]}